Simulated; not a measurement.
{"formula": "Ba2AuSi2", "space_group": "C2/m", "property": "relaxed structure and formation energy", "method": {"name": "r²SCAN", "program": "our DFT code", "known_error": "On alloys and other crystals with few anions or none in our tests, it missed measured formation enthalpies by 0.05 eV per atom and volumes by 1.5% on average. Its competing phases and elements may have used any of our builds. Put on one zero, their energies agreed within 0.13 meV per atom in nine of ten, but about one magnetic run in fifty ended in another state."}, "notes": ["The values with spin–orbit coupling rest on a further run, with no atom moved. All the others leave it out. In our tests on six compounds, our DFT code and VASP differed by 0.01 eV per atom on average in the coupling's effect on the formation energy.", "The hull is built from a list of measured and predicted phases of these elements, in the same method. Most of those were relaxed by a learned potential and then loosely by DFT, which in a few left the potential's cell as it was.", "In our tests the cohesive energies of 22 transition metals missed by 0.4 eV per atom on average, and a compound carries its elements' errors in proportion.", "The states at the Fermi level are averaged over about 0.1 eV.", "A label such as Ba1 counts that element's sites, in the structure's order.", "The formation energy is relative to bcc Ba, fcc Au and diamond Si.", "Our list of phases has no other structure of this formula, so none was compared."], "caution": "Some of these results are doubtful; see the notes after them.", "structure": {"cell": {"a": 12.239, "b": 4.572, "c": 12.615, "beta": 125.07}, "sites": [["Ba", "4i", 0.0714, 0, 0.3469], ["Ba", "4i", 0.2087, 0, 0.0952], ["Au", "4i", 0.2287, 0, 0.6807], ["Si", "4i", 0.3864, 0, 0.4144], ["Si", "4i", 0.5158, 0, 0.1034]], "relaxed_in": "r²SCAN", "before_relaxation": {"source": "a guess, made by putting other elements into a known structure and scaling its cell", "space_group": "C2/m", "cell": {"a": 11.494, "b": 4.766, "c": 11.518, "beta": 119.26}, "sites": [["Ba", "4i", 0.0237, 0, 0.3295], ["Ba", "4i", 0.1928, 0, 0.1056], ["Au", "4i", 0.2623, 0, 0.6609], ["Si", "4i", 0.3719, 0, 0.441], ["Si", "4i", 0.4881, 0, 0.107]]}}, "values": {"formation_energy_eV_per_atom": -0.591, "energy_above_hull_meV_per_atom": 68, "cohesive_energy_eV_per_atom": 3.96, "band_gap_eV": 0.0, "states_at_fermi_level_per_eV_per_atom": 0.47, "unenhanced_sommerfeld_coefficient_mJ_per_K2_per_mol_of_atoms": 1.1, "density_g_per_cm3": 6.07, "volume_Å3_per_atom": 28.88, "magnetic_order": "none", "formation_energy_with_spin_orbit_eV_per_atom": -0.602, "band_gap_with_spin_orbit_eV": 0.0, "states_at_fermi_level_with_spin_orbit_per_eV_per_atom": 0.46, "dimensions_of_bonding": 3, "is_polar": false, "nearest_neighbours_Å": {"Si–Si": 2.34, "Au–Si": 2.59, "Ba–Si": 3.3}, "neighbours": {"Ba1": "7 Si (1 at 3.44, 4 at 3.57 and 2 at 3.65 Å), 4 Au (2 at 3.48 and 2 at 3.51 Å) and 8 Ba at 4.34 to 4.57 Å", "Ba2": "6 Si at 3.30 to 3.70 Å, 2 Au at 3.36 Å and 6 Ba at 3.85 to 4.36 Å", "Au": "3 Si (2 at 2.59 and 1 at 2.72 Å) and 6 Ba (2 at 3.36, 2 at 3.48 and 2 at 3.51 Å)", "Si1": "1 Si at 2.34 Å, 2 Au at 2.59 Å and 6 Ba at 3.30 to 3.65 Å", "Si2": "1 Si at 2.41 Å, 1 Au at 2.72 Å (Si–Si–Au 117°) and 7 Ba at 3.33 to 3.70 Å"}, "lowest_mixture_of_other_formulas": [{"formula": "Ba2AuSi3", "space_group": "Fddd", "share_of_atoms": 0.6, "formation_energy_eV_per_atom": -0.658, "structure_is_by_analogy": true}, {"formula": "BaAu", "space_group": "Pnma", "share_of_atoms": 0.2, "formation_energy_eV_per_atom": -0.789, "structure_is_from": "the Materials Project"}, {"formula": "BaSi", "space_group": "Cmcm", "share_of_atoms": 0.2, "formation_energy_eV_per_atom": -0.531, "structure_is_from": "the Materials Project"}], "energy_above_that_mixture_meV_per_atom": 68}, "notes_on_the_results": {"notes": ["DFT reaches this structure both by itself and after a learned potential has taken the relaxation's first steps. No distortion of lower symmetry was looked for, except any that an order of spins or orbitals brings, so the crystal may be unstable against one.", "The crystal's relaxation moved far from the starting structure.", "No lower state came from starting with parallel or opposed spins."]}, "run_times": {"relaxation_and_ground_state": ["The learned potential PET-MAD, first guess at the structure, which DFT may not use (10 atoms): 10 s on 4 vCPUs (AMD EPYC).", "Our DFT code, r²SCAN single point, 4 runs (10 atoms): from 12 s (120 k-points, light settings) to 21 s (40 k-points, spin-polarised) on 4 vCPUs (AMD EPYC), summing to 65 s.", "Our DFT code, r²SCAN single point, 8 runs: from 9 s (10 atoms, 120 k-points, spin-polarised, light settings) to 27 s (20 atoms, 64 k-points, spin-polarised, light settings) on 16 vCPUs (AMD EPYC), summing to 1.8 min.", "Our DFT code, r²SCAN relaxation, 3 runs (10 atoms): from 6 s (64 k-points, 3 steps) to 15 s (128 k-points, 7 steps) on 16 vCPUs (AMD EPYC), summing to 34 s.", "Our DFT code, r²SCAN single point with band energies (10 atoms, 200 k-points, bands at 241 k-points): 16 s on 16 vCPUs (AMD EPYC).", "Our DFT code, r²SCAN single point with density of states (10 atoms, 100 k-points, 800-point k-mesh for the density of states): 15 s on 16 vCPUs (AMD EPYC).", "Our DFT code, r²SCAN+SOC single point with density of states (10 atoms, 100 k-points, 800-point k-mesh for the density of states): 61 s on 16 vCPUs (AMD EPYC).", "Together these used 67 vCPU-minutes."]}}